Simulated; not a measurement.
{"formula": "SnO2", "space_group": "P4_2/mnm", "property": "the elastic constants, and the bulk, shear and Young's moduli", "method": {"name": "small strains, starting from the crystal as relaxed in optB86b-vdW", "program": "VASP 6.6.1", "run_in": "optB86b-vdW", "as_run": ["VASP strained the relaxed crystal, in optB86b-vdW."], "in_general": "The cell is strained slightly along each independent direction, its atoms are relaxed, and the elastic constants are read from the stresses, in the ground state's own method and magnetic order. The moduli are Hill's means for a dense polycrystal at 0 K. They say how a perfect crystal gives at first, and nothing of when it yields or breaks. Our DFT code, VASP or ABINIT gives the forces and stresses, and our own scripts fit the constants to them. Outside our DFT code they also relax the atoms, and they correct VASP's stress for its cutoff."}, "notes": ["VASP strained the relaxed crystal, in optB86b-vdW."], "caution": "Some of these results are doubtful; see the notes after them.", "structure": {"cell": {"a": 4.787, "c": 3.229}, "sites": [["Sn", "2a", 0, 0, 0], ["O", "4f", 0.3062, 0.3062, 0]], "relaxed_in": "optB86b-vdW", "starting_structure": "a measured one from the Crystallography Open Database"}, "values": {"bulk_modulus_in_GPa": 185, "shear_modulus_in_GPa": 86, "Young's_modulus_in_GPa": 224}, "notes_on_the_results": {"notes": ["Elastic constants in GPa (atoms relaxed under strains of about 1%, x along a and y in the plane of a and b): C₁₁ = 223, C₁₂ = 159, C₁₃ = 137, C₃₃ = 391, C₄₄ = 88.3, C₆₆ = 189.", "A polycrystal, by Hill's mean: bulk modulus 185 GPa, shear modulus 86.1 GPa, Young's modulus 224 GPa, Poisson's ratio 0.30. The crystal is so anisotropic that the mean is only a rough guide, since Reuss's and Voigt's bounds put the shear modulus between 72.1 and 100 GPa."]}, "run_times": {"this_calculation": ["The learned potential PET-OMat, finite-difference Hessian to precondition DFT's relaxation, 4 runs (6 atoms): 9 s each on 4 vCPUs (AMD EPYC), summing to 36 s.", "VASP, optB86b-vdW relaxation in a fixed cell for the elastic constants, 4 runs (6 atoms, 648 k-points): from 1.7 min (2 steps) to 5.8 min (5 steps) on 16 vCPUs, summing to 14 min.", "Together these used 3.8 vCPU-hours."]}}